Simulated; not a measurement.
{"fragment": "SiBr2I", "formula": "SiBr2I", "face": "Mo₅Si₃(110)", "about": "Part of a network of reactions for the thermal atomic layer deposition of Mo5Si3 on itself. The slab was cut from the crystal at rev-vdW-DF2's lattice (a = 9.661, c = 4.905 Å), and is 6.8 Å thick, with its lowest 39% of atoms held and Si outermost. In rev-vdW-DF2 it had the lowest surface energy of 18 endings of 3 low-index faces that aren't polar, each in its smallest cell, at chemical potentials midway between those of the film's equilibria with its two neighbouring solids. In rev-vdW-DF2's tests of this slab with Cl, CO and an adatom, a finer k-mesh than the energies' moved an energy of adsorption by up to 0.01 eV (0.7%), a wider cell (where the site was the same) by 0.010 eV (0.5%), and more held layers by 0.11 eV (5.8%), where the percentages are of those energies' mean size.", "method": "Plane-wave PAW DFT. rev-vdW-DF2 made the structures and vibrations, from starts that learned potentials proposed, and r²SCAN+rVV10, optB88-vdW and RPBE are single points on those structures. optB88-vdW is close kin to rev-vdW-DF2, so their agreement shows little, and RPBE has no dispersion, so it binds large fragments too weakly. A star marks what is adsorbed. Each fragment is alone in its cell on a clean face, where a film that grows is crowded and rough. Energies are electronic, with no zero-point energy unless they say so. The slab is Mo30Si24, with its lowest 21 atoms held, in a cell of 1.01 nm² by 22.5 Å, with a dipole correction. Its k-mesh is 2×2 shifted for structures and 3×3 for energies, which are extrapolated from a Gaussian smearing of 0.2 eV. Each energy had a search for lower electronic states. rev-vdW-DF2's also tested for a magnet, and the other methods have spin only where it found one. Free molecules and solids were relaxed in rev-vdW-DF2 too, in cells and meshes of their own, and each method has one cutoff for them and the slab. Atoms count as bonded within 1.22 times the sum of their covalent radii plus 0.1 Å, and hollows of different stacking aren't told apart. Wavenumbers are with the slab held still, so by the reduced mass the stretch of a bond to one of its atoms is too low, by up to about half where that atom is much the lighter.", "search": "The learned potential PET-MAD relaxed 112 starts, which were made by docking it at random sites. It then tried 64 changes to the lowest. Another learned potential relaxed 144 more starts. DFT relaxed 5 of the proposed structures.", "known_errors": ["Against 9 binding energies of H, O and small molecules on Ru, Rh and Ir, derived from measurements, the mean absolute error was 0.33 eV (29% of the mean size) in rev-vdW-DF2, 0.49 (43%) in r²SCAN+rVV10, 0.33 (29%) in optB88-vdW and 0.29 (25%) in RPBE. In rev-vdW-DF2, all of them were too strong. RPBE's error is mostly that of NH₃ and two alkanes, which it binds too weakly or not at all. In rev-vdW-DF2, 7 differences between them of over 0.2 eV (0.61 on average) were 25% off, and 100% had the right sign. So rev-vdW-DF2 missed our pass mark (0.2 eV and 25%, with differences under 50% off and 85% right in sign). Trends between faces are barely tested. No measured case had a halogen, a precursor or a large ligand, or was on Mo or a compound.", "A random 75 early fragments were searched again, about three times as hard and from another seed. In rev-vdW-DF2 that found a state over 0.1 eV lower (3% of a mean formation energy) in 6 of them, by at most 0.8 eV. The larger ones among them had had about 50 to 65 starts on PET-MAD, where later ones have 112."], "first_starts_that_became_something_else_on_PET-MAD": {"SiBr* + Br* + I*": 8, "SiBr2* + I*": 7, "SiBrI* + Br*": 6, "SiI* + 2 Br*": 4, "others": 1}, "formation_energy_eV": {"reaction": "2 HBr(g) + SiH4(g) + HI(g) → SiBr2I* + 3.5 H2(g)", "rev-vdW-DF2": -3.8, "r²SCAN+rVV10": -3.68, "optB88-vdW": -3.82, "RPBE": -1.92, "range": "1.90 eV, 57% of their mean size (0.14 eV without RPBE)", "signs": "agree"}, "in_rev-vdW-DF2": {"bonded": "Si to 1 Si; Br to 2 Mo; I to 2 Mo", "bonds_to_the_slab_Å": {"Si2–Si(s)": [2.52], "Br3–Mo(s)": [2.64, 2.65], "I4–Mo(s)": [2.81, 2.82]}, "own_bonds_Å": {"Br1–Si2": 2.37, "Si2–Br3": 2.71, "Si2–I4": 2.9}, "bader_charge_e": -0.62, "bader_charges_e": {"Br1": -0.59, "Si2": 0.72, "Br3": -0.45, "I4": -0.29}, "work_function_eV": {"clean": 4.92, "with_it": 4.79}, "d_band_centre_of_the_bonded_atoms_when_clean_eV": -0.32, "largest_move_of_a_slab_atom_Å": 0.16, "wavenumbers_cm-1": "46 49 71 76 91 103 116 122 149 169 219 276", "poses_and_their_eV_above_it_on_the_structures_mesh": [["Si to 1 Si; Br to 2 Mo; I to 2 Mo", 0.0], ["Si to 1 Mo and 1 Si; I to 1 Mo", 0.25], ["Si to 1 Mo; Br to 1 Mo", 0.25], ["Br to 1 Mo; Si to 1 Mo", 0.25]], "structure_Å": "Br1 0.00 0.00 2.67; Si2 1.42 1.59 1.62; Br3 3.19 -0.43 1.33; I4 -0.88 3.36 1.52; Si(s) 1.14 1.42 -0.87; Mo(s) 3.92 0.71 -0.94; Mo(s) 2.07 -1.26 -0.92; Mo(s) 0.26 4.12 -0.93; Mo(s) -1.59 2.12 -0.91"}, "run_times": ["a search for a fragment's poses with the learned potential PET-MAD (58 atoms): 375 s on 16 vCPUs (AMD EPYC).", "relaxations with a learned potential, and not DFT (58 atoms): 8 s on one shared H100.", "rev-vdW-DF2 relaxation of a slab, 6 runs (54 to 58 atoms): 20 to 168 s each on 16 vCPUs (AMD EPYC, Intel Xeon).", "rev-vdW-DF2 single point on a slab, with a search for lower electronic states, 3 runs (54 to 58 atoms): 14 to 130 s each on 16 vCPUs (AMD EPYC, Intel Xeon).", "r²SCAN+rVV10 single point on a slab, with a search for lower electronic states, 2 runs (54 to 58 atoms): 105 to 149 s each on 16 vCPUs (Intel Xeon).", "optB88-vdW single point on a slab, with a search for lower electronic states, 2 runs (54 to 58 atoms): 19 to 52 s each on 16 vCPUs (AMD EPYC, Intel Xeon).", "RPBE single point on a slab, with a search for lower electronic states, 2 runs (54 to 58 atoms): 16 to 41 s each on 16 vCPUs (AMD EPYC).", "rev-vdW-DF2 force constants of an adsorbate by finite differences in the DFT code (58 atoms): 444 s on 16 vCPUs (Intel Xeon)."]}